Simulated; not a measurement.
{"formula": "CuCoCrO4", "space_group": "P4_122", "property": "Bader charges", "method": {"name": "r²SCAN+U (U = 3 eV on Cu, 2.3 eV on Co and 1 eV on Cr), with Bader's analysis of the density", "program": "our DFT code", "known_error": "In our tests on over 100 crystals, our DFT code's and VASP's mean charges of an element differed by 0.01 e in the median, and by about 0.3 e at most, in perchlorates, where our DFT code's match a calculation with all the electrons."}, "notes": ["Sites are numbered by element in the order of the structure's list, and are given only where an element's atoms differ by 0.05 e or more.", "A Bader charge is not an oxidation state: in a salt it's usually smaller, and in an alloy it also counts how the atoms share the space.", "Our own script averages the atoms' charges, and gives any maximum of the density on a bond between two like atoms of a non-metal or metalloid to those atoms.", "The remaining notes are on the crystal's structure and ground state.", "In our tests on ten oxides and oxychlorides of divalent Cu, the gap in r²SCAN with a U missed measured ones by 0.4 eV on average, and was from 1.0 too narrow to 0.4 too wide.", "r²SCAN+U can choose the wrong magnetic order, or give one to a crystal that really has none.", "Where Cu is beyond divalent, the gap and the moments can be false: r²SCAN with a U gave both to LaCuO₃, whose films are paramagnetic metals (Wang et al., arXiv:2504.07369, 2025)."], "structure": {"cell": {"a": 5.954, "c": 7.646}, "sites": [["Cu", "4c", 0.2478, 0.2478, 0.375], ["Co", "4a", 0, 0.2451, 0], ["Cr", "4b", 0.5, 0.2431, 0], ["O", "8d", 0.0344, 0.2429, 0.751], ["O", "8d", 0.2444, 0.4581, 0.0058]], "relaxed_in": "r²SCAN+U (U = 3 eV on Cu, 2.3 eV on Co and 1 eV on Cr)", "starting_structure": "a calculated one from the Open Quantum Materials Database"}, "values": {"mean_charges_e": {"Cu": 1.2, "Co": 1.5, "Cr": 1.87, "O": -1.14}, "charges_of_unlike_sites_e": {"O1": -1.11, "O2": -1.18}, "mean_basin_volumes_Å3": {"Cu": 10.5, "Co": 7.2, "Cr": 7.5, "O": 10.6}}, "ground_state": {"method": "r²SCAN+U", "program": "our DFT code", "energy_above_hull_meV_per_atom": 31, "magnetic_order": "ferrimagnetic"}, "run_times": {"this_property": ["Our DFT code, r²SCAN+U single point with Bader charges (28 atoms, 150 k-points, spin-polarised): 1.9 min on 16 vCPUs (AMD EPYC)."]}}